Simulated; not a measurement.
{"formula": "RhCuAuIn", "space_group": "Pmmm", "property": "optical response and colour of a metal", "method": {"name": "r²SCAN", "program": "dft", "known_error": "In our tests on 21 metals, its reflectance near 633 nm missed the measured one by 4 percentage points in the median, but by 19 to 28 in copper, TiN and AuAl₂, and in an earlier test by 38 in VN."}, "notes": ["The spectrum is that of independent particles, without local fields or spin–orbit coupling. The free electrons' damping isn't calculated, but taken as 0.1 eV. The transitions between bands are smeared by 0.1 eV, and their lifetimes, which would smooth peaks and dips, are left out.", "A reflectance is a flat surface's at normal incidence, and the colour is that of its mirror reflection in daylight. They and ε are means over polarisations. The film is free-standing and has that mean ε, and the sunlight is AM1.5G. The sphere is far smaller than the wavelength, and a value for a range is a mean over photon energy. The dip is the lowest clear local minimum from 390 to 750 nm, and its place is only rough.", "r²SCAN puts the filled d bands of Cu and Au too high, so any transitions from them begin too low, in a true metal by some tenths of an eV.", "The lowest plasmon is taken as the first energy at which ε₁ rises through zero with an ε₂ under 2, or under 5 if that zero is sharp."], "values": {"unscreened_plasma_energy_of_free_electrons_eV": 4.73, "least_unscreened_plasma_energy_over_polarisations_eV": 3.38, "polarisation_of_plasmon_and_onset": "along a", "lowest_plasmon_eV": null, "interband_onset_eV": null, "reflectance_percent": {"450 nm": 48, "550 nm": 49, "633 nm": 51, "650 nm": 52}, "permittivity_at_633_nm": {"ε1": -0.86, "ε2": 15}, "dip_in_reflectance": {"wavelength_nm": 440, "reflectance_percent": 48}, "interband_ε2": {"0.5 eV": 62, "0.75 eV": 37, "1 eV": 28, "1.25 eV": 25, "1.5 eV": 21, "2 eV": 15, "3 eV": 16, "5 eV": 7.2}, "plasmonic_quality_−ε1/ε2_at_633_nm": 0.06, "colour_CIELAB": {"L*": 75, "a*": 1, "b*": 1, "C*": 1}, "sunlight_absorbed_by_an_opaque_piece_percent": 42, "daylight_through_a_10_nm_film_percent": 29, "width_of_hyperbolic_range_eV": 0.0, "absorption_of_a_small_sphere_in_water_um2_per_um3": {"400 to 700 nm": 16, "700 to 1350 nm": 5.7}, "mean_interband_ε2_from_800_to_2500_nm": 32}, "structure": {"cell": {"a": 3.808, "b": 3.895, "c": 4.21}, "sites": [["Rh", "1a", 0, 0, 0], ["Cu", "1d", 0.5, 0, 0.5], ["Au", "1g", 0, 0.5, 0.5], ["In", "1f", 0.5, 0.5, 0]], "relaxed_in": "r²SCAN", "starting_structure": "a calculated one from the Alexandria database"}, "ground_state": {"method": "r²SCAN", "program": "dft", "energy_above_hull_meV_per_atom": 43, "magnetic_order": "none"}, "notes_on_the_results": {"notes": ["The free electrons' plasma energy is 4.73 eV (5.5 along a, 5.0 along b and 3.4 along c). The plasmon is given for light polarised along a, where the crystal conducts best. That polarisation's ε₁ first rises through zero at 11.68 eV, but with an ε₂ of 2.1 that is too damped to count as a plasmon. With such a loss a zero counts only if its width is under a fifth of its energy, and this one's width is more than that energy. That polarisation has no plasmon up to 24 eV.", "Up to 8 eV, the mean ε₂ of the transitions between bands has a local peak of 65 at 0.4 eV. For light polarised along a, the ε₂ of the transitions between bands is already over 1 at 0.3 eV, the lowest energy that is looked at, so no onset is given.", "At 633 nm, by axis, ε is −3.0 + 14i along a, −3.4 + 18i along b and 3.8 + 14i along c. Depending on the polarisation, it reflects 53% along a, 56% along b and 44% along c, a contrast of 12 points.", "The absorption of a small sphere of it in water has no strong, clear peak between 0.5 and 5 eV, but rises to 60 μm² per μm³ by 5 eV. The sphere's plasmon needs ε₁ near −3.5 and a small ε₂.", "From 0.53 eV to 3.16 eV, ε₁ is negative for one polarisation and positive for another, and that is the widest of several such stretches. But to count as hyperbolic it has to be larger in size than ε₂ in both, and no such range is 0.05 eV wide. Within that stretch it comes nearest at 0.68 eV, where ε is −67 + 65i along a, −53 + 49i along b and 14 + 30i along c."]}, "run_times": {"this_property": ["r²SCAN single point with independent-particle optics (4 atoms, 896 k-points, 448-point k-mesh for the optics, 61 bands, k·p interpolation between the k-points): 62 s on 4 vCPUs (AMD EPYC)."]}}